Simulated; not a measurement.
{"formula": "Y3RuPd2", "space_group": "P4/mmm", "property": "surface energy and work function", "of": {"face": "(1 0 0)", "termination": "half a plane of Y, with RuPd2 at 1.72 Å beneath it as cut"}, "method": {"name": "r²SCAN on a slab", "program": "dft", "known_error": "In our r²SCAN tests, work functions were 0.2 eV too low on average and up to 0.7 (37 faces of 16 crystals), and five elements' mean surface energies within 21% of measurement; compounds' are untested."}, "notes": ["The surface stress is rough: in our test on one face of a metal, it went from 0.8 to 1.9 N/m with the mesh and the thickness.", "The cut leaves half of one plane on each side, and a face that ends in a whole plane can have very different values.", "The cut breaks 22.1 Y–Pd (3.00 to 3.05 Å), 11.1 Y–Ru (2.94 Å), 11.1 Y–Y (3.32 to 3.44 Å), 5.5 Pd–Pd (3.44 Å) and 2.8 Ru–Ru (3.44 Å) bonds per nm², for the two new faces together.", "The slab is bare and stoichiometric. A learned potential (PET-OMat) chose its cut and starting positions, from which r²SCAN relaxed it. A reconstruction may have been missed, and no other thickness was tried."], "structure": {"cell": {"a": 3.44, "c": 10.516}, "sites": [["Y", "1a", 0, 0, 0], ["Y", "2g", 0, 0, 0.3423], ["Ru", "1d", 0.5, 0.5, 0.5], ["Pd", "2h", 0.5, 0.5, 0.1668]], "relaxed_in": "r²SCAN", "starting_structure": "a calculated one from the Alexandria database", "slab": {"atoms": 60, "thickness_A": 17.2, "surface_cell": {"a": 3.44, "b": 21.03, "gamma": 90.0}}}, "values": {"surface_energy_J_per_m2": 1.74, "work_function_eV": 3.17, "tensile_surface_stress_averaged_over_directions_N_per_m": 1.0, "outer_atoms_move_out_from_slab_middle_A": {"Y": -0.25}}, "ground_state": {"method": "r²SCAN", "program": "dft", "energy_above_hull_meV_per_atom": 11, "magnetic_order": "none"}, "notes_on_the_results": {"notes": ["Another cut of this face gives 1.78 J/m², as the mean of its two sides.", "Another cut of this face gives 1.57 J/m²."]}, "run_times": {"this_property": ["The learned potential PET-OMat, first guess at the structure, which DFT may not use (6 atoms): 10 s on 4 vCPUs (AMD EPYC).", "The learned potential PET-OMat, screening and relaxations of candidate slabs, 4 runs (at most 112 atoms): from 22 s (1 face) to 2.2 min (14 faces) on 16 vCPUs, summing to 4.2 min.", "r²SCAN relaxation in a fixed cell (6 atoms, 121 k-points, cell with vacuum, 4 steps): 17 s on 4 vCPUs (AMD EPYC).", "r²SCAN relaxation in a fixed cell, 4 runs (cell with vacuum): from 37 s (30 atoms, 44 k-points, 4 steps) to 2.0 min (60 atoms, 22 k-points, 6 steps) on 16 vCPUs, summing to 5.2 min.", "r²SCAN single point, 4 runs (6 atoms): from 30 s (1,792 k-points) to 73 s (1,600 k-points) on 4 vCPUs, summing to 2.8 min.", "r²SCAN single point, 6 runs: from 13 s (12 atoms, 912 k-points) to 88 s (60 atoms, 48 k-points, cell with vacuum) on 16 vCPUs (AMD EPYC), summing to 5.5 min.", "Together these used 4.2 vCPU-hours.", "These runs were for 5 cuts of its faces together."]}}